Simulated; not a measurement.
{"formula": "RbTl(CO3)2", "space_group": "C2/c", "property": "spin–orbit splittings at the band edges", "method": {"name": "r²SCAN with spin–orbit coupling", "program": "dft", "known_error": "In our tests on 11 semiconductors with no atom heavier than tellurium, r²SCAN's split-off energies were typically 5% under the measured ones (in Carrier and Wei, arXiv:cond-mat/0403409), while its gaps are usually too narrow, and its spin splittings have had only one test against measurement (Sakano et al., arXiv:1205.3005)."}, "notes": ["The bands, and so the gap, were made self-consistent with spin–orbit coupling, with no atom moved.", "The crystal has an inversion, which with time reversal keeps every level twofold, so no band's spins are split.", "Coordinates of k are in the reciprocal axes of the conventional cell.", "The remaining notes are on the crystal's structure and ground state.", "The gap in r²SCAN is typically 20 to 30% too narrow, by our tests."], "structure": {"cell": {"a": 9.04, "b": 9.518, "c": 7.201, "beta": 115.82}, "sites": [["Rb", "4e", 0, 0.1018, 0.25], ["Tl", "4e", 0, 0.6428, 0.25], ["C", "8f", 0.2196, 0.3954, 0.2336], ["O", "8f", 0.084, 0.3492, 0.0936], ["O", "8f", 0.1425, 0.1676, 0.7053], ["O", "8f", 0.2232, 0.4882, 0.8307]], "relaxed_in": "r²SCAN", "starting_structure": "a calculated one from the Alexandria database"}, "values": {"r²SCAN_gap_without_the_coupling_eV": 2.14, "r²SCAN_gap_with_the_coupling_eV": 2.15, "valence_top_at": "near k = (0, 0.96, 0)", "conduction_bottom_at": "Γ", "valence_spin_splitting_meV": 0, "valence_spin_splitting_coefficient_α_eV_Å": 0, "conduction_spin_splitting_meV": 0, "conduction_spin_splitting_coefficient_α_eV_Å": 0}, "ground_state": {"method": "r²SCAN", "program": "dft", "energy_above_hull_meV_per_atom": 0, "magnetic_order": "none"}, "notes_on_the_results": {"notes": ["Without the coupling, neither edge is a threefold level that lies clear of the other bands, so no split-off energy is given."]}, "run_times": {"this_property": ["r²SCAN+SOC single point with band energies (20 atoms, 36 k-points, with a search for the band edges over many further k-points): 28 s on 16 vCPUs (Intel Xeon)."]}}